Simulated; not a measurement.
{"formula": "ZnO2", "space_group": "Pa-3", "property": "surface energy and band edges", "of": {"face": "(2 1 0)", "termination": "half a plane of O, with half a plane of Zn at 0.19 Å, half a plane of O at 0.38 Å and O at 0.71 Å beneath it as cut"}, "method": {"name": "r²SCAN on a slab, with HSE06 for the band edges that are marked so", "program": "dft", "known_error": "In our tests on ten faces, ionisation energies were on average 0.4 eV off in HSE06 and 0.8 in r²SCAN, and up to 1.1 and 1.7 too low (MgO), and seven faces' affinities 0.3 and 0.4 eV off on average, and up to 0.9 and 1.2; the surface energy is untested."}, "notes": ["The band edges are the crystal's own, and leave out the face's states in the gap.", "The cut isn't flat, but goes round some atoms.", "The cut breaks 22.6 Zn–O (2.10 Å) bonds per nm², for the two new faces together.", "The slab is bare and stoichiometric. A learned potential (PET-OMat) chose its cut and starting positions, from which r²SCAN relaxed it, with its middle held. A reconstruction may have been missed.", "The remaining notes are on the crystal's structure and ground state.", "The gap in r²SCAN is typically 20 to 30% too narrow, by our tests."], "caution": "The crystal's structure or ground state is in some doubt; see the notes after the results.", "structure": {"cell": {"a": 4.873}, "sites": [["Zn", "4a", 0, 0, 0], ["O", "8c", 0.4122, 0.4122, 0.4122]], "relaxed_in": "r²SCAN", "starting_structure": "a calculated one from the Materials Project", "slab": {"atoms": 96, "thickness_A": 17.4, "surface_cell": {"a": 4.87, "b": 10.9, "gamma": 90.0}}}, "values": {"surface_energy_J_per_m2": 1.24, "ionisation_energy_eV": 5.78, "electron_affinity_eV": 2.9, "ionisation_energy_hse06_eV": 6.67, "electron_affinity_hse06_eV": 2.19, "gap_at_face_eV": 2.42, "empty_surface_states_below_conduction_bottom_eV": 0.47, "tensile_surface_stress_averaged_over_directions_N_per_m": 1.9, "outer_atoms_move_out_from_slab_middle_A": {"O": -0.07}}, "ground_state": {"method": "r²SCAN", "program": "dft", "energy_above_hull_meV_per_atom": 213, "magnetic_order": "none"}, "notes_on_the_results": {"notes": ["Another cut of this face gives 1.15 J/m², as the mean of its two sides.", "The remaining notes are on the crystal's structure and ground state.", "Learned potentials relaxed some other structures of this formula and put them higher, and DFT didn't calculate them, so one may still be lower."]}, "run_times": {"this_property": ["The learned potential PET-OMat, first guess at the structure, which DFT may not use (12 atoms): 10 s on 4 vCPUs (Intel Xeon).", "The learned potential PET-OMat, screening and relaxations of candidate slabs, 3 runs (at most 128 atoms): from 85 s (1 face) to 6.1 min (9 faces) on 16 vCPUs (AMD EPYC), summing to 9.9 min.", "r²SCAN relaxation in a fixed cell, 8 runs (cell with vacuum): from 30 s (36 atoms, 16 k-points, 4 steps) to 7.4 min (96 atoms, 8 k-points, 5 steps) on 16 vCPUs (AMD EPYC), summing to 20 min.", "r²SCAN single point, 7 runs: from 3 s (12 atoms, 5×5×5 k-mesh) to 43 s (36 atoms, 25 k-points, cell with vacuum) on 4 vCPUs, summing to 2.6 min.", "r²SCAN single point, 9 runs (cell with vacuum): from 24 s (60 atoms, 15 k-points) to 2.7 min (96 atoms, 10 k-points) on 16 vCPUs, summing to 12 min.", "r²SCAN single point with band energies, 4 runs (cell with vacuum): from 1.7 min (60 atoms, 15 k-points, bands at 22 k-points) to 8.0 min (96 atoms, 10 k-points, bands at 22 k-points) on 16 vCPUs, summing to 19 min.", "r²SCAN single point with band energies, 2 runs (12 atoms, bands at 1 k-point): 2 s (5×5×5 k-mesh) and 2 s (54 k-points) on 4 vCPUs (AMD EPYC).", "HSE06 single point with band energies, 2 runs (12 atoms, 5×5×5 k-mesh): 24 s (bands at 1 k-point) and 30 s (bands at 2 k-points) on 16 vCPUs (AMD EPYC).", "HSE06 single point, 4 runs (cell with vacuum): from 1.8 min (36 atoms, 9 k-points) to 17 min (60 atoms, 6 k-points) on 16 vCPUs (AMD EPYC), summing to 32 min.", "Together these used 25 vCPU-hours.", "These runs were for 4 cuts of its faces together."]}}